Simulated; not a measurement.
{"property": "capture of carriers at a defect's level", "host": "β-Ga₂O₃", "formula": "Ga2O3", "space_group": "C2/m", "defect": "Be on a site of Ga next to Ca on a site of Ga", "symbol": "Be_Ga–Ca_Ga", "level": "(-1/-2)", "lies_on": "site 1 of Ga's 2 kinds (4 O at a mean 1.84 Å in the crystal) and site 2 of Ga's 2 kinds (6 O at a mean 2.00 Å in the crystal)", "series": ["Capture at the levels of Be_Ga–Ca_Ga in β-Ga₂O₃", "Capture at the (-1/-2) level of Be_Ga in β-Ga₂O₃, alone and with a neighbouring defect", "Capture at the (-1/-2) level of Ca_Ga in β-Ga₂O₃, alone and with a neighbouring defect"], "method": "Every value is calculated by DFT, and not measured, in our plane-wave PAW DFT code. Each is under its method's name: the screened hybrid HSE06; DD-r²SCAN, which is r²SCAN with a share of 1/ε∞ = 0.265 of unscreened exact exchange; the middle-range hybrid HISS; or plain r²SCAN, whose gap is too narrow. The cell has 170 sites, on r²SCAN's lattice, with one mean-value k-point and smooth cutoffs centred on 510 eV (HSE06 and HISS) and 540 eV (DD-r²SCAN and r²SCAN). Each charge's start came from a search of many sites, shapes and spins in r²SCAN and HSE06, on an earlier build. HSE06 relaxed those starts. To find two states that a downhill path joins, one charge's structure is then given the other charge and relaxed. Each method relaxed both states at those spins, and followed each along the line through the minima, with closed shells kept unpolarised. Lower electronic states were searched for at both minima's structures, and not at the other points. The points take a looser SCF tolerance than the default, which moved a test's energy by under 0.2 meV. Where the carrier leaves its orbital on the defect, the difference of the two curves is extended as a straight line. Levels have Kumagai and Oba's correction (Phys. Rev. B 89, 195205), and count from that method's own band edges. The ions beyond the cell are added, as a second vibration that a point charge displaces, to the relaxation energies, Huang–Rhys factors, light, barriers and cross-sections. Cross-sections follow Alkauskas, Yan and Van de Walle (Phys. Rev. B 90, 075202), on each method's anharmonic curves. All take HSE06's electron–phonon coupling with the bands within 26 meV of the edge, uncorrected for the cell's charge, and a point charge's Sommerfeld factor at HSE06's harmonic mean mass. That analysis is by our own code. There is no spin–orbit coupling, dispersion term, vibrational entropy or narrowing of the gap by vibrations.", "lab_check": {"result": "This kind missed most of the marks that were set before it was compared with measurements. Only its levels passed. The figures are HSE06's, mostly for Si, Ge and GaN, and no gate oxide or silicon nitride was checked.", "levels": "Passed in HSE06 and DD-r²SCAN, and missed in the other two. 55 of 57 were found, and missed by 0.13 eV on average (10% of the gap), and by up to 0.67. DD-r²SCAN's missed by 0.13, HISS's by 0.18 and r²SCAN's by 0.28. Differences within a host missed by 0.14 eV, which is 90% of their mean size, though those over 0.2 eV had the right sign in 93% of pairs. The only three in oxides (Ga₂O₃ and ZnO) were all about 0.4 eV too shallow (34 to 71% of their depth). HSE06's gaps of GaN and AlN are 8% too narrow, and the other hybrids' 5 to 16% too wide. Oxides' gaps may be further off.", "relaxation_energies": "Missed. 20 were too large by 0.17 eV on average (53% of the measured mean), as an offset and not a factor, and the other hybrids' were larger still. In GaN about 0.07 eV of that comes from how the measured ones are defined. Changes within a host were good to 28%, and those over 0.1 eV had the right sign in 96% of pairs. Ten phonon energies were 37% too low, largely as they leave out the ions beyond the cell.", "light": "Missed. All 16 energies were too low, by 0.45 eV on average (17%; DD-r²SCAN's missed by 12% and HISS's by 11%) and by up to 1.3 in ZnO, though changes over 0.2 eV within a host all had the right sign. Ten widths in GaN were within 11% on average, but their order was unreliable.", "cross_sections": "Missed badly. 30 of 44 got a value. The 16 that release under three times their relaxation energy were off by a median factor of 10, and by up to 10⁵. The other 14 were off by a median factor of about 6,000, and by up to 10¹⁰ or more, nearly all too low, as were all 7 at attractive centres.", "barriers": "Missed. The cross-sections' own had a value for only 11, which missed by 0.02 eV on average, or as much as their size. Of the 16 classical barriers on the curves, 8 were under 0.1 eV, and the rest were 0.12 to 2.3 eV. So a high barrier or a small cross-section here doesn't show that the real capture is slow."}, "known_error": "A random sample, of 69 levels of 25 defects, was repeated in HSE06 in a cell about twice as large, at one k-point. In gaps over 2 eV the levels moved by 0.3% of the gap on average, the relaxation energies by 1.5% of their mean and the barriers by 5% of theirs. In narrower gaps those were 1.3%, 7% and 27%, the last mostly in a few cases. Cross-sections typically moved under twofold, but at worst by over 10⁵ (in Ge). By the later, fuller set of those repeats, about one in nine distances between the minima, and one in seven Huang–Rhys factors, moved by 10% or more. Searching 26 crossings in all coordinates changed their barriers by about 20% of their mean, and lowered 5 by over 0.1 eV. In a small cell, VASP's HSE06 repeated 172 sums of the two relaxation energies to 0.3% of their mean in the wider gaps, and to 0.5% in the narrower. In one more it ended in another electronic state, and was 55% higher. A barrier that rests on an extended curve is rough. Searching 61 defects again, with three times the random moves, found a lower state at 7 of their 183 stable charges (4%).", "definitions": "Q is the mass-weighted distance along the straight line from the higher charge's minimum (x = 0) to the lower's (x = 1). A charge's relaxation energy is its energy at the other's structure above its own minimum. Its phonon energy is from the cell's curvature along Q about that minimum, and its Huang–Rhys factor counts the phonons in its relaxation. A barrier on the curves is the least classical energy at which the two states meet, with the carrier at its band's edge. Tunnelling or a crossing off the line can make a real activation energy far lower, and a repulsive centre's field adds to it. Marcus's is (released − λ)²/4λ, for the mean relaxation energy λ, where the two are within twofold. A capture is inverted if it releases more than the final charge's relaxation energy. Light's energies are vertical ones, between the level and that band's edge. They're given where they lie in the gap and both charges keep the carrier on the defect, and don't show that it glows. A width is at half height, for a Gaussian. It takes one vibration along the line for all those in the cell, and so is narrower than they would give wherever soft and stiff ones both take part. A cross-section is for direct capture by many phonons alone, into one final structure, and is the coefficient over √(3kT/m), with the density-of-states mass. It leaves out capture through excited or hydrogen-like states, other vibrations, Auger capture and light, so a real one can be far larger. The carrier is taken to be in its band, though many oxides trap holes by themselves. A host's atom between the sites, with an empty site beside it, has sometimes just swung aside by about 1 Å, with its bonds whole. A small v is a vacancy.", "notes_with_values_in_HSE06_unless_they_name_another_method": ["In this host HSE06 traps a hole with no defect, about 0.24 eV from its band's edge. So a defect binds one only by as much as its level is deeper than that.", "Some of these results are doubtful; see the notes after them."], "band_gap_eV": {"HSE06": 4.21, "DD-r²SCAN": 5.54, "HISS": 5.39, "r²SCAN": 3.02}, "level_above_valence_band_eV": {"HSE06": 1.89, "DD-r²SCAN": 2.71, "HISS": 2.55, "r²SCAN": 1.1}, "distance_between_the_minima_u½Å": {"HSE06": 2.43, "DD-r²SCAN": 2.49, "HISS": 2.58, "r²SCAN": 2.19}, "longest_move_of_an_atom_Å": {"HSE06": 0.25, "DD-r²SCAN": 0.27, "HISS": 0.27, "r²SCAN": 0.22}, "part_of_each_relaxation_energy_from_ions_beyond_the_cell_eV": 0.3, "states": [{"charge": -1, "net_spin_μB": 1, "structure_in_HSE06": "One Be lies on a 4-fold site of Ga, with 4 O at 1.63 to 1.74 Å. One Ca lies on a 6-fold site of Ga, with 6 O at 2.15 to 2.35 Å. Those two atoms are 3.36 Å apart.", "relaxation_is_a_rough_one_from_an_extended_curve_in": "r²SCAN", "relaxation_energy_eV": {"HSE06": 1.27, "DD-r²SCAN": 1.49, "HISS": 1.57, "r²SCAN": 0.85}, "phonon_energy_meV": {"HSE06": 39, "DD-r²SCAN": 40, "HISS": 40, "r²SCAN": 37}, "Huang_Rhys_factor": {"HSE06": 29.0, "DD-r²SCAN": 33.0, "HISS": 36.0, "r²SCAN": 18.0}}, {"charge": -2, "net_spin_μB": 0, "structure_in_HSE06": "One Be lies on a 4-fold site of Ga, with 4 O at 1.59 to 1.83 Å. One Ca lies on a 6-fold site of Ga, with 6 O at 2.17 to 2.40 Å. Those two atoms are 3.14 Å apart.", "relaxation_energy_eV": {"HSE06": 1.49, "DD-r²SCAN": 1.58, "HISS": 1.64, "r²SCAN": 1.31}, "phonon_energy_meV": {"HSE06": 43, "DD-r²SCAN": 44, "HISS": 44, "r²SCAN": 43}, "Huang_Rhys_factor": {"HSE06": 31.0, "DD-r²SCAN": 33.0, "HISS": 34.0, "r²SCAN": 27.0}}], "electron_capture": {"reaction": "Be_Ga–Ca_Ga(-1) + e⁻ → Be_Ga–Ca_Ga(-2)", "centre": "repulsive", "energy_released_eV": {"HSE06": 2.32, "DD-r²SCAN": 2.83, "HISS": 2.84, "r²SCAN": 1.92}, "barrier_on_the_curves_eV": {"r²SCAN": 0.06}, "Marcus's_barrier_eV": {"HSE06": 0.16, "DD-r²SCAN": 0.27, "HISS": 0.24, "r²SCAN": 0.16}, "emitted_light_eV": {"HSE06": 0.83, "DD-r²SCAN": 1.25, "HISS": 1.21, "r²SCAN": 0.61}, "its_width_at_0_K_eV": {"HSE06": 0.63, "DD-r²SCAN": 0.64, "HISS": 0.64}, "absorbed_light_that_frees_the_carrier_eV": {"HSE06": 3.59, "DD-r²SCAN": 4.32, "HISS": 4.41}, "doubts_on_the_cross_section": "The coupling along the line is very weak, as it is where symmetry forbids it, so other vibrations, or a band just past the edge, may carry the capture. With the coupling at Be_Ga–Ca_Ga(-1) instead, HSE06 gives 6.2e-21 cm².", "direct_multiphonon_cross_section_at_300_K_cm²": {"HSE06": 1.4e-19, "DD-r²SCAN": 4e-21, "HISS": 7.3e-21, "r²SCAN": 4.5e-19}, "its_range_among_the_hybrids_in_decades": 1.5, "in_HSE06": {"coupling_eV_per_u½Å": 0.0039, "coupling_taken_at": "Be_Ga–Ca_Ga(-2)", "Sommerfeld_factor_at_300_K": 0.029, "coefficient_at_300_K_cm³_per_s": 3.2e-12, "cross_section_cm²": {"150 K": 2.6e-20, "450 K": 3.9e-19}, "its_activation_energy_near_300_K_eV": 0.07}}, "hole_capture": {"reaction": "Be_Ga–Ca_Ga(-2) + h⁺ → Be_Ga–Ca_Ga(-1)", "centre": "attractive", "energy_released_eV": {"HSE06": 1.89, "DD-r²SCAN": 2.71, "HISS": 2.55, "r²SCAN": 1.1}, "barrier_rests_on_an_extended_curve_in": "HSE06, DD-r²SCAN, HISS and r²SCAN", "barrier_on_the_curves_eV": {"r²SCAN": 0.03}, "Marcus's_barrier_eV": {"HSE06": 0.05, "DD-r²SCAN": 0.22, "HISS": 0.14, "r²SCAN": 0.0}, "emitted_light_eV": {"HSE06": 0.62, "DD-r²SCAN": 1.22, "HISS": 0.98}, "its_width_at_0_K_eV": {"DD-r²SCAN": 0.6, "HISS": 0.62}, "absorbed_light_that_frees_the_carrier_eV": {"HSE06": 3.38, "DD-r²SCAN": 4.29, "HISS": 4.18, "r²SCAN": 2.41}, "doubts_on_the_cross_section": "With the coupling at Be_Ga–Ca_Ga(-2) instead, HSE06 gives 2.8e-14 cm². A value over 1.1e-14 cm² passes what s-wave scattering allows at 300 K, so it only shows that the capture is very fast.", "direct_multiphonon_cross_section_at_300_K_cm²": {"HSE06": 3.9e-13, "DD-r²SCAN": 4.7e-15, "HISS": 7.2e-14, "r²SCAN": 3e-12}, "its_range_among_the_hybrids_in_decades": 1.9, "in_HSE06": {"coupling_eV_per_u½Å": 0.061, "coupling_taken_at": "Be_Ga–Ca_Ga(-1)", "Sommerfeld_factor_at_300_K": 56.0, "coefficient_at_300_K_cm³_per_s": 2.3e-06, "cross_section_cm²": {"150 K": 5e-13, "450 K": 4.1e-13}, "its_activation_energy_near_300_K_eV": 0.0}}, "agreement_between_methods": {"the_level_lies": {"in the gap's lower half": "HSE06, DD-r²SCAN, HISS and r²SCAN"}, "the_lower_barrier_on_the_curves_is": {"neither, within 0.05 eV or both too high": "HSE06, DD-r²SCAN and r²SCAN", "the hole's": "HISS"}, "the_electron's_capture_is": {"inverted": "HSE06, DD-r²SCAN, HISS and r²SCAN"}, "the_hole's_capture_is": {"inverted": "HSE06, DD-r²SCAN, HISS and r²SCAN"}, "range_of_λ_among_the_hybrids_as_percent_of_its_mean": 15}, "atoms_in_HSE06": {"orbital_that_takes_the_carrier": "By Löwdin's projections at x = 0.5 and one k-point, which can make like atoms differ, it has 74% on O4 (mostly p) and 10% on O1 (mostly p), and 1% on the half of the atoms that is furthest from the defect.", "bonds_and_near_distances_that_change_most_Å_from_-1_to_-2": ["Ga1–O4 2.060 → 1.860", "Ga1–O11 2.011 → 2.207", "O3–Be1 1.661 → 1.826", "O4–Be1 1.736 → 1.587", "O4–Ca1 2.328 → 2.184", "O2–Be1 1.647 → 1.713"], "columns": "atom | place at x = 0, in Å from the defect's middle | move to x = 1, in Å | moments at x = 0 and 1, in μB | Bader charges likewise", "nearest_atoms": ["Be1 | -0.08 -0.76 -1.50 | 0.00 -0.06 0.25 | 0.01 0.00 | 1.76 1.76", "Ca1 | 0.08 0.76 1.50 | 0.02 -0.02 -0.04 | 0.01 0.00 | 1.59 1.57", "O1 | -0.99 -2.11 -1.58 | -0.02 -0.03 -0.02 | 0.09 0.00 | -1.39 -1.44", "O2 | -0.93 0.65 -1.49 | -0.01 0.00 0.04 | 0.01 0.00 | -1.45 -1.43", "O3 | 1.23 -0.73 -2.52 | 0.02 -0.01 0.02 | 0.00 0.00 | -1.46 -1.42", "O4 | 0.38 -1.11 0.14 | 0.10 0.09 0.08 | 0.80 0.00 | -0.90 -1.51", "O5 | -2.06 0.79 1.30 | 0.00 0.00 0.03 | 0.00 0.00 | -1.37 -1.36", "O6 | 0.54 2.56 0.37 | 0.02 0.02 0.00 | 0.00 0.00 | -1.37 -1.37", "O7 | 2.13 0.76 2.44 | 0.01 0.02 0.03 | 0.00 0.00 | -1.37 -1.37", "O8 | -0.05 -0.91 3.11 | 0.01 0.01 0.01 | 0.00 0.00 | -1.36 -1.36", "O9 | -0.05 2.45 3.12 | 0.01 0.01 0.01 | 0.00 0.00 | -1.36 -1.36", "Ga1 | 0.07 -2.36 1.74 | 0.04 0.12 -0.18 | 0.01 0.00 | 2.04 2.02", "O10 | 2.87 -2.26 -0.69 | 0.06 -0.03 -0.01 | 0.01 0.00 | -1.33 -1.34", "O11 | -0.08 -3.82 3.12 | 0.00 -0.01 -0.02 | 0.00 0.00 | -1.35 -1.35"]}, "curves_in_HSE06": {"columns": "x | Q in u½Å | the cell's energy in eV above its own minimum, of Be_Ga–Ca_Ga(-1) | of Be_Ga–Ca_Ga(-2). Brackets mark a point that the curve leaves out, as one charge's electrons are changing their state there or before it, and a dash one that wasn't obtained.", "points": ["-1.51 | -3.67 | 2.615 | (6.704)", "-1.12 | -2.72 | 1.409 | 4.936", "-0.74 | -1.80 | 0.605 | 3.412", "-0.36 | -0.88 | 0.144 | 2.154", "0.00 | 0.00 | 0.000 | 1.196", "0.25 | 0.61 | 0.067 | 0.688", "0.50 | 1.22 | 0.263 | 0.313", "0.75 | 1.83 | 0.577 | 0.080", "1.00 | 2.43 | 0.972 | 0.000", "1.33 | 3.24 | (1.467) | 0.151", "1.66 | 4.04 | – | 0.612", "1.98 | 4.83 | – | 1.412", "2.32 | 5.64 | – | 2.613"]}, "host_crystal": {"primitive_cell_Å": ["0.0000 3.0398 0.0000", "-1.3888 0.0000 5.6410", "6.1283 -1.5199 0.0022"], "supercell_matrix": [[-2, -2, -1], [-4, 1, 0], [1, -1, -2]], "nearest_image_Å": 12.6, "means_over_directions_in_r²SCAN": {"optical_permittivity": 3.78, "static_permittivity": 11.0, "mean_longitudinal_optical_phonon_meV": 80}, "masses_of_one_band_and_valley_in_HSE06": {"electron": {"density_of_states": 0.27, "harmonic_mean": 0.27}, "hole": {"density_of_states": 3.7, "harmonic_mean": 3.6}}}, "notes_on_the_results": {"notes_with_values_in_HSE06_unless_they_name_another_method": ["This Be_Ga–Ca_Ga(-2) lies 0.06 eV above the lowest that was found at that charge. The level between the two charges' lowest states is at 1.84 eV from the valence band's edge.", "In the search for starts this pair at -2 lay above its separated parts at every Fermi level, so there it isn't bound, and would last only while they can't move."]}, "run_times": ["HSE06 relaxation and search for lower electronic states in our DFT code, 3 runs (170 atoms): 24 to 38 s each on one H100.", "HSE06 in our DFT code: both charges' relaxations, the points of both curves, and the searches for lower electronic states (170 atoms): 210 s on one H100.", "HSE06 relaxation of the perfect supercell, and band edges in the primitive cell, in our DFT code (170 atoms): 19 s on one H200.", "HSE06 electron–phonon couplings with the band edges in our DFT code (170 atoms): 164 s on one H100.", "DD-r²SCAN in our DFT code: both charges' relaxations, the points of both curves, and the searches for lower electronic states (170 atoms): 305 s on one H100.", "DD-r²SCAN relaxation of the perfect supercell, and band edges in the primitive cell, in our DFT code (170 atoms): 17 s on one H200.", "HISS in our DFT code: both charges' relaxations, the points of both curves, and the searches for lower electronic states (170 atoms): 301 s on one H100.", "HISS relaxation of the perfect supercell, and band edges in the primitive cell, in our DFT code (170 atoms): 51 s on one H200.", "r²SCAN in our DFT code: both charges' relaxations, the points of both curves, and the searches for lower electronic states (170 atoms): 1,215 s on 32 vCPUs (AMD EPYC 9755).", "r²SCAN relaxation of the perfect supercell, and band edges in the primitive cell, in our DFT code (170 atoms): 20 s on 32 vCPUs (AMD EPYC)."]}